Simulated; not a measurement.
{"material": "amorphous Sb₃₆Ge₃₁Se₃₃", "family": "infrared chalcogenide glasses", "design": {"base": "Ge", "second": "Se", "second_percent": 33, "third": "Sb", "third_percent": 36, "fourth": null, "fourth_percent": 0}, "nominal_atomic_percent": {"Ge": 31.0, "Sb": 36.0, "Se": 33.0}, "method": "One cell of this glass, which learned potentials quenched from the melt and DFT then relaxed. One cell's values scatter about the glass's. The melts were cooled under a load, which was chosen to bring six trial glasses near their measured densities. So fast a quench leaves more disorder than a real glass has, and the composition may really crystallise or unmix. VASP then calculated the cells in r²SCAN+rVV10 at one k-point, without spin. A cell counts as relaxed if no force is over 0.15 eV/Å. A learned potential proposes how the ions follow a strain or a field, and directions in which it slides are pinned. That can leave one cell's modulus a fifth too high. The moduli are Voigt's averages, an upper bound. Neighbours are counted within 0.4 Å of the sum of their covalent radii but not across four-membered rings, and their means are over the atoms. The mean bond length averages each kind of bond's median. The formation energy is from the elements' crystals and molecules, whose runs had their own cutoff and k-meshes, with no correction. The electrons' responses are plain r²SCAN's. The spectrum is of independent electrons on a finer mesh, with the empty bands raised by HSE06's shift. Tauc's line is fitted where α is 100,000 to 400,000 per cm. The index is at 1550 nm, from that spectrum alone. The index leaves out the defects' absorption, below the Tauc gap or under 0.25 eV in r²SCAN. A nearly gapless cell's index can be a fifth from the others'.", "check_against_measurements": {"summary": "Against measurements on chalcogenide films and glasses, this method's mean error, and its root-mean-square error in a change, were: density 3% low and 4% (32 cases, and 1 with no value); Young's modulus 14% low and 20% (32 cases); index 7% high and 11% (18 cases); dielectric constant κ 4% high and 24% (8 cases, and 2 with no value); Tauc gap 22% low and 29% (27 cases). Over amorphous materials of all sorts, they were 1% high and 2% for 50 bond lengths, and 1% high and 13% for 53 coordination numbers. Between like materials the Tauc gap did no better than predicting no change. There were too few cases to judge dielectric constant κ. No formation energy or thermal conductivity was compared.", "properties": {"density": {"bar": "met", "least_change_taken_as_resolved": "10%"}, "Young's modulus": {"bar": "missed, with an error in a change of 20%, against a bar of 13% and 44% for predicting no change", "least_change_taken_as_resolved": "22%"}, "refractive index": {"bar": "missed, with an error in a change of 11%, against a bar of 3.5% and 22% for predicting no change", "least_change_taken_as_resolved": "13%"}, "mean bond length": {"bar": "missed, with an error in a change of 2.7% among films, against a bar of 2% and 22% for predicting no change", "least_change_taken_as_resolved": "4%"}, "mean coordination number": {"bar": "missed, with an error in a change of 13% (15% among films), against a bar of 10% and 69% for predicting no change", "least_change_taken_as_resolved": "17%"}}, "failed": {"Tauc gap, between like materials": "an error in a change of 29%, against a bar of 9% and 24% for predicting no change"}}, "atoms_in_the_cell": {"Ge": 31, "Sb": 36, "Se": 33}, "density_g_per_cm3": 5.407, "youngs_modulus_gpa": 30.867, "mean_coordination": 3.06, "mean_bond_length_angstrom": 2.631, "formation_energy_ev_per_atom": -0.019, "bulk_modulus_gpa": 24.101, "shear_modulus_gpa": 11.996, "failures": [], "structure_from_the_learned_potential": {"cubic_cell_side_angstrom": 14.013, "positions_angstrom": {"Ge": [[0.716, 10.967, 11.81], [12.892, 13.288, 6.971], [13.0, 2.695, 0.225], [9.485, 8.847, 0.75], [6.49, 7.503, 12.824], [9.209, 7.426, 8.925], [1.974, 11.759, 8.718], [10.067, 9.864, 4.082], [1.239, 2.78, 7.498], [5.486, 3.361, 6.008], [11.45, 10.374, 0.428], [8.99, 7.561, 12.731], [3.791, 5.118, 12.7], [0.103, 9.909, 3.349], [3.23, 8.71, 2.157], [9.981, 0.119, 13.522], [9.644, 4.358, 1.931], [11.315, 4.33, 9.414], [7.773, 10.589, 3.618], [7.769, 13.756, 12.284], [13.135, 1.574, 7.848], [11.899, 13.52, 4.72], [2.037, 13.915, 9.899], [7.529, 2.051, 8.696], [8.939, 3.224, 12.404], [3.844, 9.246, 10.648], [2.013, 3.457, 5.275], [3.974, 0.491, 11.481], [7.749, 9.83, 6.665], [5.456, 12.871, 9.788], [13.592, 13.047, 12.802]], "Sb": [[2.845, 6.957, 8.201], [7.877, 6.026, 3.082], [1.702, 10.787, 1.417], [13.987, 2.943, 3.639], [2.027, 6.105, 5.522], [5.706, 7.823, 1.407], [10.092, 1.02, 3.376], [3.526, 9.062, 4.87], [12.908, 6.441, 8.373], [12.081, 0.362, 1.31], [10.417, 10.174, 6.72], [2.536, 3.131, 11.389], [10.651, 5.51, 12.187], [1.869, 6.406, 2.146], [7.21, 10.301, 1.046], [13.876, 9.309, 13.707], [0.743, 9.534, 5.841], [1.267, 12.323, 6.236], [6.977, 12.225, 5.687], [4.12, 11.857, 5.059], [2.832, 0.64, 1.581], [8.926, 4.834, 5.545], [6.457, 0.27, 3.049], [13.497, 0.511, 10.394], [10.378, 7.491, 2.875], [11.909, 11.355, 2.958], [5.554, 5.903, 8.294], [10.11, 9.087, 10.809], [13.676, 3.222, 11.719], [9.549, 13.843, 8.946], [1.397, 4.765, 9.29], [11.867, 5.116, 0.758], [0.578, 6.464, 13.564], [5.392, 1.635, 0.622], [7.942, 11.88, 10.382], [11.931, 12.225, 9.211]], "Se": [[9.517, 12.969, 6.404], [2.59, 7.084, 12.059], [2.142, 0.005, 13.216], [10.636, 1.603, 11.628], [10.826, 3.867, 4.038], [3.975, 2.183, 4.638], [8.634, 13.072, 2.156], [5.783, 13.257, 13.511], [5.414, 5.683, 5.597], [7.637, 2.501, 5.537], [7.082, 8.596, 8.561], [0.035, 0.305, 3.654], [8.673, 2.44, 0.784], [10.601, 7.426, 6.957], [0.58, 10.01, 9.599], [12.238, 7.62, 11.297], [8.884, 5.089, 9.227], [4.301, 10.995, 8.567], [11.084, 11.906, 12.592], [1.17, 3.063, 1.303], [13.555, 5.363, 6.04], [6.08, 0.181, 7.846], [5.037, 3.289, 8.382], [3.057, 10.947, 12.223], [13.517, 7.685, 2.797], [7.029, 1.933, 11.361], [6.037, 9.581, 11.787], [11.121, 2.722, 7.487], [2.665, 0.908, 7.809], [4.665, 12.398, 2.55], [4.211, 4.977, 0.986], [5.886, 5.515, 11.582], [6.951, 8.561, 4.813]]}}, "structure_relaxed_by_dft": {"cubic_cell_side_angstrom": 14.158, "positions_angstrom": {"Ge": [[0.83, 11.237, 11.894], [12.926, 13.305, 7.008], [13.24, 2.39, 0.104], [9.587, 8.906, 0.494], [6.562, 7.544, 12.787], [9.438, 7.431, 8.843], [2.091, 11.965, 8.657], [10.183, 9.725, 3.852], [1.12, 2.813, 7.579], [5.423, 3.435, 6.001], [11.569, 10.384, 0.253], [9.083, 7.587, 12.652], [3.796, 5.23, 12.657], [14.157, 9.979, 3.202], [3.312, 8.971, 2.036], [10.063, 0.06, 14.123], [10.006, 4.155, 2.014], [11.527, 4.498, 9.447], [7.823, 10.395, 3.578], [7.876, 13.898, 12.769], [13.205, 1.463, 7.868], [10.9, 12.853, 5.628], [2.155, 14.082, 9.907], [7.927, 1.964, 9.291], [9.161, 3.204, 12.853], [3.839, 9.39, 10.632], [1.944, 3.546, 5.366], [4.105, 0.415, 11.534], [8.155, 9.918, 6.631], [5.624, 12.93, 10.124], [13.841, 13.31, 13.069]], "Sb": [[2.73, 7.08, 8.279], [7.945, 5.79, 2.427], [1.575, 10.92, 1.306], [14.143, 3.363, 3.529], [2.031, 6.211, 5.58], [5.783, 7.9, 1.276], [10.194, 0.621, 3.822], [3.577, 9.151, 4.789], [12.95, 6.649, 8.27], [12.386, 0.198, 1.918], [10.884, 10.129, 6.379], [2.664, 3.195, 11.272], [10.783, 5.482, 12.331], [1.962, 6.601, 2.165], [7.341, 10.398, 0.974], [14.008, 9.419, 13.628], [0.765, 9.732, 5.714], [1.244, 12.567, 6.149], [7.203, 12.156, 5.511], [4.342, 11.868, 5.205], [2.621, 0.659, 1.607], [8.546, 5.118, 5.182], [6.295, 0.319, 3.28], [13.772, 0.465, 10.566], [10.377, 7.408, 2.545], [11.939, 11.369, 2.705], [5.487, 6.125, 8.116], [10.357, 9.068, 10.722], [13.961, 3.34, 11.822], [9.771, 13.974, 9.6], [1.284, 4.878, 9.361], [12.184, 4.899, 0.677], [0.607, 6.616, 13.778], [5.313, 1.666, 0.837], [8.091, 11.965, 10.918], [12.236, 12.371, 9.448]], "Se": [[9.198, 13.812, 7.086], [2.525, 7.178, 12.096], [2.17, 0.17, 13.271], [10.95, 1.658, 12.312], [10.79, 3.965, 4.265], [3.864, 2.229, 4.67], [8.532, 13.321, 2.359], [5.712, 13.517, 13.798], [5.369, 5.742, 5.426], [7.584, 2.66, 5.455], [7.489, 8.894, 8.65], [13.908, 0.862, 4.093], [8.775, 2.275, 0.999], [10.73, 7.291, 6.821], [0.626, 10.283, 9.641], [12.422, 7.678, 11.465], [9.028, 5.128, 9.185], [4.437, 11.161, 8.658], [11.254, 12.081, 12.762], [1.373, 3.074, 1.286], [13.672, 5.519, 6.023], [6.199, 0.421, 8.464], [4.938, 3.578, 8.337], [3.169, 11.075, 12.313], [13.687, 7.69, 2.737], [7.243, 1.97, 11.78], [6.047, 9.626, 11.769], [11.239, 2.698, 7.738], [2.682, 1.025, 7.828], [4.689, 12.481, 2.674], [4.268, 5.129, 0.771], [5.852, 5.634, 11.467], [7.205, 8.456, 4.975]]}}, "run_times": ["melt and quench on a learned NEP in LAMMPS, and an anneal on PET-MAD-S 1.6, 6 runs (100 atoms): 1,100 to 1,967 s each on 4 vCPUs (AMD EPYC).", "r²SCAN+rVV10 relaxation in VASP, 6 runs (100 atoms): 570 to 1,295 s each on 16 vCPUs (AMD EPYC, Intel Xeon).", "r²SCAN response to a field in VASP, 2 runs (100 atoms): 2,264 to 4,000 s each on 16 vCPUs (AMD EPYC, Intel Xeon).", "r²SCAN+rVV10 elastic constants in VASP, 6 runs (100 atoms): 574 to 1,342 s each on 16 vCPUs (AMD EPYC, Intel Xeon).", "HSE06 levels in VASP, 4 runs (100 atoms): 155 to 228 s each on 16 vCPUs (AMD EPYC).", "r²SCAN optical spectrum in VASP, 4 runs (100 atoms): 380 to 701 s each on 16 vCPUs (AMD EPYC, Intel Xeon).", "r²SCAN+rVV10 force constants in VASP (100 atoms): 498 s on 16 vCPUs (AMD EPYC).", "r²SCAN response to a field in VASP, with no result, 2 runs: 80 to 81 s each on 16 vCPUs (AMD EPYC, Intel Xeon)."]}